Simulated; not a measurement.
{"property": "binding of a point defect to a dislocation", "host": "SiC", "host_structure": "4H", "dislocation": "basal 90° Shockley partial", "burgers_vector": "1/3⟨1-100⟩, 1.78 Å long", "line": "⟨11-20⟩", "glide_plane": "(0001)", "core": "C core", "form": "glide set, with the single-period reconstruction, which in r²SCAN lies 0.08 eV/Å above the lowest form found", "defect": "P in place of Si", "series": ["Substitutes for Si, and its vacancy, at the basal 90° Shockley partial (C core; single period) in 4H-SiC, by defect", "P in place of Si at the dislocations of 4H-SiC, by dislocation"], "definition": "The defect's energy in the perfect crystal less that at its best place found at the core, each over the same cell without it, so that a positive value means attraction. The defect is defined by the atoms added and removed, and may take any shape. The main value has the Fermi level at the middle of each method's own gap, and on each side the charge that HSE06 makes stable there, among those found. The cores' own bands keep their filling.", "cell": "A periodic cell of 896 atoms, 12.3 Å long along the line, has two straight dislocations of opposite sign, joined by a ribbon of single Shockley stacking fault. Each lies 19 Å from the nearest other, and the cell was strained to cancel its mean stress, except along the line. The two cores are chemically unlike. One dislocation takes the defect.", "method": "Plane-wave PAW DFT in our DFT code, at 0 K, with no vibrations or spin–orbit coupling. Every run has a cutoff of 330 eV (the middle of its fade, and below the program's default for many elements) and Gaussian smearing of 0.01 eV. r²SCAN relaxed the structures, at its own lattice. The values in HSE06 and a dielectric-dependent r²SCAN hybrid (15.1% exact exchange, which is 1/ε∞ in r²SCAN) are single points on those. Each supercell's energy follows our DFT code's search for lower electronic states, magnetic ones included. The reference is a perfect supercell of 896 atoms with the same length along the line. Forces are under 0.02 eV/Å, at the k-point (¼, ¼, ¼). Charged cells have Kumagai and Oba's correction, with r²SCAN's static permittivity (a mean of 10.0), and the two cells are aligned by the potential at the atoms farthest from the cores. A charge counts only where our own test finds its carriers bound to the defect, and not spread through the cell or along a core. A carrier that only a hybrid's own relaxation would trap is missed.", "search": "At the core the learned potential PET-MAD made 56 relaxations, from unlike sites and from random leaps. At each charge of the main search another learned potential relaxed 33 starts. DFT relaxed 24 structures: the lowest of those and some sites picked for their strain or bonding, and at other charges its own lowest and some with a bond opened. The perfect crystal was searched likewise, with 6 in DFT.", "known_errors": "This kind of calculation missed its small check against measurements. In Si, r²SCAN binds neutral O 44% and neutral B 90% more strongly than measured, and neutral Au 53% more weakly, though measurements average over sites. A weaker check of sites, mostly against images of nitride alloys, passed with 9 of 10: in eight cases in GaN, AlN and diamond (four from one experiment) r²SCAN puts the solute on the observed side of the core, as its size alone would, and in GaN it picks the dislocation that gathers more Al, but not the one that gathers more Mg. Binding energies in other hosts, and the charge levels, are unchecked. In 15 repeats, a cell with 1.8 times the atoms changed r²SCAN's binding by 0.025 eV (3%) on average, and by up to 0.08 eV (20%) for a charged dopant in GaAs. In 5, a longer line changed it by 0.016 eV (1%) on average. In 29 random cases, two searches from different seeds, one twice as wide and neither with exchanges of atoms, gave main values within 0.05 eV in 25. For a vacancy and an interstitial in SiC they differed by 0.6 and 0.7 eV (19 and 66%). In 6 cases the energy at some charge differed by over 0.1 eV, so the other charges and the levels are less sure. On 67 bindings in 14 semiconductors, r²SCAN in VASP differed by 0.024 eV (2%) on average, and at most by 0.18 eV (43%), for Cu in InP. That leaves out five in which VASP ended in another spin state, and those in which it gave no value. In 58 tests of r²SCAN, PBEsol and RPBE on small cells, these settings gave forces within 0.5% of those at 600 eV with the default cores.", "doubts": ["Some of these results are doubtful; see the notes after them."], "charge": {"at_the_core": 1, "in_the_perfect_crystal": 1}, "binding_energy_eV": {"r²SCAN": 0.3, "HSE06": 0.32, "dielectric-dependent r²SCAN hybrid": 0.31}, "by_charge": {"+1": {"r²SCAN at the core": "4 C at 1.75–1.85 Å, 0.0 μB", "r²SCAN in the perfect crystal": "4 C at 1.82 Å, 0.0 μB", "binding_eV": {"r²SCAN": 0.3, "HSE06": 0.32}}, "0": {"r²SCAN at the core": "4 C at 1.72–1.87 Å, 1.0 μB", "r²SCAN in the perfect crystal": "leaves electrons in a band"}, "−1": {"r²SCAN at the core": "4 C at 1.68–1.83 Å, 0.0 μB", "r²SCAN in the perfect crystal": "leaves electrons in a band"}, "−3": {"r²SCAN at the core": "changes the other dislocation's bonds, probably by passing carriers to it", "r²SCAN in the perfect crystal": "not calculated"}}, "charge_levels": {"about": "Transitions between the charges that count, in eV above the perfect crystal's valence edge, so with no shallow, hydrogen-like ones. HSE06 has only the charges that r²SCAN makes stable in or near its gap, at the core or in the crystal. The core's are given only within the window in which the clean core stays neutral, as judged by the clean array's bands and by opening a bond to trap two carriers.", "r²SCAN": {"crystal's_gap": 2.61, "in_the_perfect_crystal": "none found", "window": [0.51, 2.07], "at_the_core": {"+1/0": 1.78}, "binding_eV_with_the_Fermi_level_at_the_window's_ends": [0.3, 0.7]}, "HSE06": {"crystal's_gap": 3.14, "in_the_perfect_crystal": "none found", "window": [0.51, 2.61], "at_the_core": {"+1/−1": 2.39}, "binding_eV_with_the_Fermi_level_at_the_window's_ends": [0.32, 0.76]}}, "by_place": {"about": "r²SCAN's binding at each unlike place that it relaxed, with the charge +1 there and in the perfect crystal. The crystal has hexagonal and cubic sites, and the reference is the lower, so a place of the other sort includes their difference.", "columns": ["x from the core's middle (Å)", "y", "the clean site's volume (% over the crystal's)", "nearest atoms", "binding (eV)"], "rows": [[1.2, -2.0, -5.9, "4 C at 1.75–1.85 Å", 0.3], [-1.2, -2.0, -4.9, "4 C at 1.75–1.86 Å", 0.26], [1.4, -2.0, -5.9, "4 C at 1.74–1.92 Å", 0.2], [3.7, -1.8, -3.0, "4 C at 1.78–1.84 Å", 0.1], [-3.8, -1.8, -1.4, "4 C at 1.76–1.86 Å", 0.09], [-5.8, -9.4, 0.3, "4 C at 1.81–1.83 Å", 0.0, "between the dislocations"], [-1.6, 0.6, 2.1, "4 C at 1.76–1.95 Å", -0.1], [1.6, 0.6, 2.7, "4 C at 1.76–1.94 Å", -0.17], [0.4, 3.1, 6.3, "4 C at 1.81–1.90 Å", -0.36]]}, "structures_in_r²SCAN": {"about": "Of the main states. Atoms are given in Å from the guest, with z along the line, and at the core y normal to (0001). The crystal's nearest neighbours are 1.89 Å apart. A Löwdin charge depends on its basis, and suits only a comparison of the two places.", "clean_core": {"period_ang": 3.08, "in_6.16_ang_of_line": {"rings_of_3_4_5_or_7_atoms": {"5": 2, "7": 6}, "atoms_without_their_four_usual_neighbours": {"C bonded to 1 C and 3 Si": 4}}, "shortest_and_longest_bonds_ang": {"Si–C": [1.82, 1.99], "C–C": [1.72, 1.72]}, "least_and_greatest_bond_angle_deg": [96, 134]}, "at_the_core": {"ang_from_the_core's_middle": 2.3, "side": "the extra half-plane's (compressed)", "clean_site's_Voronoi_volume_percent_over_the_crystal's": -5.9, "clean_site's_neighbours": {"C": 4}, "electron's_potential_energy_at_the_clean_site_over_the_far_atoms'_eV": 0.25, "nearest_atoms": "4 C at 1.75–1.85 Å", "ang_off_its_site": 0.02, "host_atoms_that_moved_over_0.3_bonds": 0, "Lowdin_charge_e": 1.32, "moment_added_to_the_cell_muB": 0.0, "charge_correction_eV": 0.07, "atoms": ["P 0.00 0.00 0.00", "C -0.74 -0.66 1.45", "C 1.71 -0.49 -0.03", "C -0.74 -0.65 -1.52", "C -0.40 1.79 0.28", "Si -2.44 0.03 1.26", "C -1.98 1.84 0.91", "Si 0.41 2.61 -1.38", "Si 2.55 0.17 1.53", "Si -0.77 -2.52 1.43", "Si 2.55 0.17 -1.58", "Si 1.82 -2.42 -0.08", "Si -2.44 0.04 -1.80", "Si 0.01 0.02 3.08", "Si 0.01 0.02 -3.09", "Si -0.77 -2.51 -1.63", "C 0.10 -3.10 -0.10", "Si 0.40 2.59 1.73", "C -3.31 -0.56 -0.25", "C -0.42 1.84 -2.80", "C 2.27 2.04 -1.48"]}, "in_the_perfect_crystal": {"nearest_atoms": "4 C at 1.82 Å", "ang_off_its_site": 0.0, "host_atoms_that_moved_over_0.3_bonds": 0, "Lowdin_charge_e": 1.3, "moment_added_to_the_cell_muB": 0.0, "charge_correction_eV": 0.07, "atoms": ["P 0.00 0.00 0.00", "C -1.71 -0.61 0.00", "C 0.86 -0.61 1.49", "C 0.86 -0.61 -1.49", "C 0.00 1.82 0.00", "Si -2.66 0.01 1.55", "Si 2.68 0.01 1.53", "Si -2.66 0.01 -1.55", "Si 2.68 0.01 -1.53", "Si -0.01 0.01 3.08", "Si -0.01 0.01 -3.08", "Si -0.90 2.51 1.55", "Si -0.90 2.51 -1.55", "Si 1.80 2.51 0.00", "Si -1.77 -2.54 0.00", "Si 0.88 -2.54 -1.53", "Si 0.88 -2.54 1.53", "C 0.00 -3.16 0.00"]}}, "notes_on_the_results": {"doubts": ["With the guest replaced by Si again, the dislocation relaxed up to 0.37 eV below the clean cell in r²SCAN. In every method such a fall is taken off the binding of each state whose core has changed in that way, which the main one's hasn't. A state that is only about halfway there is unsure by the whole fall, and a level includes any difference between its two charges' falls."]}, "run_times": ["r²SCAN relaxation of the host alone in the dipole's cell, with a search for lower electronic states, in our DFT code (896 atoms): 529 s on 32 vCPUs (AMD EPYC).", "a search of a defect's sites and shapes, with the learned potential PET-MAD, 2 runs (896 atoms): 225 to 290 s each on 16 vCPUs (AMD EPYC).", "r²SCAN relaxation of the defect in the dipole's cell, with a search for lower electronic states, in our DFT code, 23 runs (896 atoms): 32 to 192 s each on one H100.", "relaxations with a learned potential, and not DFT, 7 runs (896 atoms): 9 to 18 s each on one shared H100.", "r²SCAN relaxation of the defect in the dipole's cell, with a search for lower electronic states, in our DFT code (896 atoms): 2,616 s on 32 vCPUs (Intel Xeon).", "r²SCAN relaxation of the host after the guest has left, in the dipole's cell, with a search for lower electronic states, in our DFT code, 7 runs (896 atoms): 32 to 39 s each on one H100.", "HSE06 single point of the defect in the dipole's cell, with a search for lower electronic states, in our DFT code, 3 runs (896 atoms): 61 to 64 s each on one H100.", "HSE06 single point of the host alone in the dipole's cell, with a search for lower electronic states, in our DFT code (896 atoms): 61 s on one H200.", "HSE06 single point of the host after the guest has left, in the dipole's cell, with a search for lower electronic states, in our DFT code (896 atoms): 60 s on one H100.", "r²SCAN relaxation of carriers that the clean core traps, in the dipole's cell, with a search for lower electronic states, in our DFT code, 2 runs (896 atoms): 3,020 to 3,118 s each on 32 vCPUs (AMD EPYC).", "dielectric-dependent r²SCAN hybrid single point of the defect in the dipole's cell, with a search for lower electronic states, in our DFT code (896 atoms): 86 s on one H100.", "dielectric-dependent r²SCAN hybrid single point of the host alone in the dipole's cell, with a search for lower electronic states, in our DFT code (896 atoms): 83 s on one H100.", "r²SCAN relaxation of the host alone in the perfect supercell, with a search for lower electronic states, in our DFT code (896 atoms): 455 s on 32 vCPUs (AMD EPYC).", "r²SCAN relaxation of the defect in the perfect supercell, with a search for lower electronic states, in our DFT code, 6 runs (896 atoms): 683 to 2,020 s each on 32 vCPUs (AMD EPYC).", "HSE06 single point of the defect in the perfect supercell, with a search for lower electronic states, in our DFT code (896 atoms): 58 s on one H200.", "HSE06 single point of the host alone in the perfect supercell, with a search for lower electronic states, in our DFT code (896 atoms): 61 s on one H200.", "dielectric-dependent r²SCAN hybrid single point of the defect in the perfect supercell, with a search for lower electronic states, in our DFT code (896 atoms): 80 s on one H200.", "dielectric-dependent r²SCAN hybrid single point of the host alone in the perfect supercell, with a search for lower electronic states, in our DFT code (896 atoms): 88 s on one H100."]}